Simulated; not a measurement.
{"formula": "PdCu4Au", "space_group": "P2_1/m", "property": "Bader charges", "method": {"name": "r²SCAN, with Bader's analysis of the density", "program": "our DFT code", "known_error": "In our tests on over 100 crystals, our DFT code's and VASP's mean charges of an element differed by 0.01 e in the median, and by about 0.3 e at most, in perchlorates, where our DFT code's match a calculation with all the electrons."}, "notes": ["Sites are numbered by element in the order of the structure's list, and are given only where an element's atoms differ by 0.05 e or more.", "A Bader charge is not an oxidation state: in a salt it's usually smaller, and in an alloy it also counts how the atoms share the space.", "Our own script averages the atoms' charges, and gives any maximum of the density on a bond between two like atoms of a non-metal or metalloid to those atoms.", "Electrons between the atoms, as in an electride, count as an atom's unless the density has a maximum there.", "The values leave out spin–orbit coupling."], "caution": "The crystal's structure or ground state is in some doubt; see the notes after the results.", "structure": {"cell": {"a": 5.165, "b": 4.151, "c": 7.707, "beta": 108.17}, "sites": [["Pd", "2e", 0.1139, 0.25, 0.418], ["Cu", "2e", 0.0854, 0.25, 0.0776], ["Cu", "2e", 0.1434, 0.25, 0.7691], ["Cu", "2e", 0.5958, 0.25, 0.0929], ["Cu", "2e", 0.619, 0.25, 0.4175], ["Au", "2e", 0.6369, 0.25, 0.7604]], "relaxed_in": "r²SCAN", "starting_structure": "a calculated one from the Alexandria database"}, "values": {"mean_charges_e": {"Pd": -0.26, "Cu": 0.19, "Au": -0.51}, "charges_of_unlike_sites_e": {"Cu1": 0.17, "Cu2": 0.19, "Cu3": 0.15, "Cu4": 0.26}, "mean_basin_volumes_Å3": {"Pd": 15.8, "Cu": 11.2, "Au": 17.9}}, "ground_state": {"method": "r²SCAN", "program": "our DFT code", "energy_above_hull_meV_per_atom": 38, "magnetic_order": "none"}, "notes_on_the_results": {"notes": ["The remaining notes are on the crystal's structure and ground state.", "Started from a learned potential's guess instead, DFT relaxes the crystal into another form, with space group P2_1/m and 13.12 Å³ per atom, which is 9 meV per atom lower, and which the energy above the hull doesn't count."]}, "run_times": {"this_property": ["Our DFT code, r²SCAN single point with Bader charges (12 atoms, 560 k-points): 25 s on 16 vCPUs (AMD EPYC)."]}}